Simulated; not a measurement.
{"formula": "CsCdInTe3", "space_group": "C2/c", "property": "formation and cohesive energy", "units": {"formation energy": "eV per atom", "cohesive energy": "eV per atom"}, "notes": ["The measured volume is a single paper's, mostly at room temperature, and other papers' can differ from it by 1 or 2%.", "These energies are for 0 K, without zero-point motion, and without spin–orbit coupling unless their method names it.", "The starting structure is a measured one from the Crystallography Open Database, with 48 atoms in the primitive cell.", "A method without structure_from relaxed the crystal itself. Its time sums all of its runs on this crystal, with any search of magnetic orders. A method with structure_from starts from that ground state, whose runs its time leaves out, and so does one with relaxed_again_from, which then relaxes the crystal by its own method. Runs on elements and free atoms, which many crystals share, are mostly left out too. Machines differ, so like runs' times can differ severalfold. K-points are counted before symmetry."], "caution": "Some of these results are doubtful; see the notes after them.", "calculated": {"the local density approximation": [{"method": "LDA", "program": "our DFT code", "notes": ["Its PAW files were made for PBE, and in tests two programs' LDA formation energies typically differed by 0.01 eV per atom, and by 0.02 in oxides."], "caution": "Some of these results are doubtful; see the notes after them.", "values": {"formation energy": -0.605}, "volume_above_measured_percent": -4.6, "vCPU_hours": 1.3, "longest_run": "Our DFT code, LDA single point with band energies (48 atoms, 9 k-points, bands at 26 k-points): 99 s on 16 vCPUs (Intel Xeon)"}], "GGAs": [{"method": "AM05", "program": "VASP 6.6.1", "values": {"formation energy": -0.624}, "volume_above_measured_percent": 3.4}, {"method": "BLYP", "program": "our DFT code", "values": {"formation energy": -0.742}, "volume_above_measured_percent": 16.3, "vCPU_hours": 1.2, "longest_run": "Our DFT code, BLYP single point with band energies (48 atoms, 15 k-points, bands at 41 k-points): 83 s on 16 vCPUs (Intel Xeon)"}, {"method": "PBE", "program": "VASP 6.6.1", "values": {"formation energy": -0.661}, "volume_above_measured_percent": 7.4}, {"method": "PBE", "program": "our DFT code", "values": {"formation energy": -0.661}, "volume_above_measured_percent": 7.6, "vCPU_hours": 0.88, "longest_run": "Our DFT code, PBE single point (48 atoms, 9 k-points, spin-polarised): 52 s on 16 vCPUs (Intel Xeon)"}, {"method": "PBEsol", "program": "our DFT code", "values": {"formation energy": -0.605}, "volume_above_measured_percent": 0.1, "vCPU_hours": 0.72, "longest_run": "Our DFT code, PBEsol single point with band energies (48 atoms, 9 k-points, bands at 26 k-points): 45 s on 16 vCPUs (Intel Xeon)"}, {"method": "PBEsol", "program": "VASP 6.6.1", "values": {"formation energy": -0.604}, "volume_above_measured_percent": 0.1}, {"method": "revPBE", "program": "our DFT code", "values": {"formation energy": -0.691}, "volume_above_measured_percent": 13.2, "vCPU_hours": 1.2, "longest_run": "Our DFT code, revPBE relaxation (48 atoms, 9 k-points, 9 steps): 1.7 min on 16 vCPUs (Intel Xeon)"}, {"method": "RPBE", "program": "our DFT code", "values": {"formation energy": -0.69}, "volume_above_measured_percent": 15.0, "vCPU_hours": 1.3, "longest_run": "Our DFT code, RPBE relaxation (48 atoms, 9 k-points, 9 steps): 99 s on 16 vCPUs (Intel Xeon)"}], "GGAs with dispersion forces": [{"method": "BEEF-vdW", "program": "VASP 6.6.1", "values": {"formation energy": -0.674}, "volume_above_measured_percent": 10.2}, {"method": "optB86b-vdW", "program": "VASP 6.6.1", "values": {"formation energy": -0.623}, "volume_above_measured_percent": 1.8}, {"method": "optB88-vdW", "program": "VASP 6.6.1", "values": {"formation energy": -0.658}, "volume_above_measured_percent": 3.6}, {"method": "PBE+D3", "program": "our DFT code", "values": {"formation energy": -0.59}, "volume_above_measured_percent": 1.3, "vCPU_hours": 1.2, "longest_run": "Our DFT code, PBE+D3 single point (48 atoms, 9 k-points, spin-polarised): 67 s on 16 vCPUs (Intel Xeon)"}, {"method": "rev-vdW-DF2", "program": "VASP 6.6.1", "values": {"formation energy": -0.619}, "volume_above_measured_percent": 2.5}, {"method": "revPBE+D3", "program": "our DFT code", "caution": "Some of these results are doubtful; see the notes after them.", "values": {"formation energy": -0.543}, "volume_above_measured_percent": -0.5, "vCPU_hours": 1.8, "longest_run": "Our DFT code, revPBE+D3 single point with band energies (48 atoms, 9 k-points, bands at 26 k-points): 1.8 min on 16 vCPUs (Intel Xeon)"}, {"method": "rVV10", "program": "VASP 6.6.1", "values": {"formation energy": -0.621}, "volume_above_measured_percent": 4.9}, {"method": "vdW-DF-cx", "program": "VASP 6.6.1", "values": {"formation energy": -0.599}, "volume_above_measured_percent": 0.6}, {"method": "vdW-DF2", "program": "VASP 6.6.1", "values": {"formation energy": -0.685}, "volume_above_measured_percent": 14.2}, {"method": "vdW-DF3-opt2", "program": "VASP 6.6.1", "values": {"formation energy": -0.612}, "volume_above_measured_percent": 1.5}], "meta-GGAs": [{"method": "LAK", "program": "VASP 6.6.1", "values": {"formation energy": -0.839}, "volume_above_measured_percent": 9.3}, {"method": "MS2", "program": "VASP 6.6.1", "values": {"formation energy": -0.65}, "volume_above_measured_percent": 2.9}, {"method": "r²SCAN", "program": "our DFT code", "values": {"formation energy": -0.821, "cohesive energy": 2.65}, "volume_above_measured_percent": 4.6, "vCPU_hours": 1.5, "longest_run": "Our DFT code, r²SCAN relaxation (48 atoms, 9 k-points, 6 steps): 1.9 min on 16 vCPUs (Intel Xeon)"}, {"method": "r²SCAN", "program": "VASP 6.6.1", "values": {"formation energy": -0.822, "cohesive energy": 2.65}, "volume_above_measured_percent": 4.5}, {"method": "r²SCAN", "program": "ABINIT 10.8.3", "values": {"formation energy": -0.819}, "volume_above_measured_percent": 4.7}, {"method": "r²SCAN+D3", "program": "our DFT code", "values": {"formation energy": -0.795}, "volume_above_measured_percent": 1.9, "vCPU_hours": 1.4, "longest_run": "Our DFT code, r²SCAN+D3 relaxation (48 atoms, 24 k-points, 2 steps): 89 s on 16 vCPUs (Intel Xeon)"}, {"method": "r²SCAN+D4", "program": "our DFT code", "values": {"formation energy": -0.797}, "volume_above_measured_percent": 2.8, "vCPU_hours": 1.3, "longest_run": "Our DFT code, r²SCAN+D4 single point with band energies (48 atoms, 9 k-points, bands at 26 k-points): 1.7 min on 16 vCPUs (Intel Xeon)"}, {"method": "r²SCAN+rVV10", "program": "our DFT code", "values": {"formation energy": -0.788, "cohesive energy": 2.83}, "volume_above_measured_percent": 1.4, "vCPU_hours": 1.5, "longest_run": "Our DFT code, r²SCAN+rVV10 relaxation (48 atoms, 9 k-points, 8 steps): 1.8 min on 16 vCPUs (Intel Xeon)"}, {"method": "SCAN", "program": "VASP 6.6.1", "values": {"formation energy": -0.744}, "volume_above_measured_percent": 3.3}, {"method": "r²SCAN+rVV10, corrected for spin–orbit coupling", "program": "our DFT code", "structure_from": "r²SCAN+rVV10", "spin_orbit_shift_from": {"formation energy": "r²SCAN+rVV10+SOC in our DFT code"}, "values": {"formation energy": -0.783}, "vCPU_hours": 0.56, "longest_run": "Our DFT code, r²SCAN+rVV10+SOC single point with band energies (48 atoms, 9 k-points, bands at 10 k-points): 2.1 min on 16 vCPUs (AMD EPYC)"}, {"method": "r²SCAN, corrected for spin–orbit coupling", "program": "our DFT code", "structure_from": "r²SCAN", "spin_orbit_shift_from": {"formation energy": "r²SCAN+SOC in our DFT code"}, "values": {"formation energy": -0.815}, "vCPU_hours": 0.72, "longest_run": "Our DFT code, r²SCAN+SOC single point with band energies (48 atoms, 9 k-points, bands at 10 k-points): 2.7 min on 16 vCPUs (Intel Xeon)"}], "hybrid functionals": [{"method": "B3LYP", "program": "our DFT code", "values": {"formation energy": -0.853}, "volume_above_measured_percent": 11.4, "vCPU_hours": 6.4, "longest_run": "Our DFT code, B3LYP relaxation (48 atoms, 4 k-points, 8 steps): 3.5 min on 32 vCPUs (AMD EPYC)"}, {"method": "HSE06", "program": "our DFT code", "values": {"formation energy": -0.792}, "volume_above_measured_percent": 4.9, "vCPU_hours": 5.0, "longest_run": "Our DFT code, HSE06 relaxation (48 atoms, 4 k-points, 5 steps): 3.4 min on 32 vCPUs (AMD EPYC)"}, {"method": "HSE06", "program": "VASP 6.6.1", "values": {"formation energy": -0.777}, "volume_above_measured_percent": 8.2}, {"method": "HSE06+D3", "program": "our DFT code", "caution": "Some of these results are doubtful; see the notes after them.", "values": {"formation energy": -0.727}, "volume_above_measured_percent": -4.0, "vCPU_hours": 5.7, "longest_run": "Our DFT code, HSE06+D3 relaxation (48 atoms, 4 k-points, 10 steps): 4.4 min on 32 vCPUs (Intel Xeon)"}, {"method": "HSEsol", "program": "our DFT code", "values": {"formation energy": -0.762}, "volume_above_measured_percent": 0.0, "vCPU_hours": 56, "longest_run": "Our DFT code, HSEsol relaxation (48 atoms, 4 k-points, 7 steps): 70 min on 32 vCPUs (AMD EPYC)"}, {"method": "PBE0", "program": "our DFT code", "values": {"formation energy": -0.813}, "volume_above_measured_percent": 4.6, "vCPU_hours": 6.3, "longest_run": "Our DFT code, PBE0 relaxation (48 atoms, 4 k-points, 6 steps): 4.1 min on 32 vCPUs (Intel Xeon)"}, {"method": "r²SCAN0", "program": "our DFT code", "values": {"formation energy": -0.916}, "volume_above_measured_percent": 3.0, "vCPU_hours": 5.7, "longest_run": "Our DFT code, r²SCAN0 relaxation (48 atoms, 4 k-points, 6 steps): 3.2 min on 32 vCPUs (AMD EPYC)"}, {"method": "r²SCANh", "program": "our DFT code", "values": {"formation energy": -0.862}, "volume_above_measured_percent": 3.9, "vCPU_hours": 6.3, "longest_run": "Our DFT code, r²SCANh relaxation (48 atoms, 4 k-points, 6 steps): 3.6 min on 32 vCPUs (Intel Xeon)"}, {"method": "HSE06, corrected for spin–orbit coupling", "program": "our DFT code", "structure_from": "HSE06", "spin_orbit_shift_from": {"formation energy": "r²SCAN+SOC in our DFT code"}, "values": {"formation energy": -0.787}, "vCPU_hours": 2.5, "longest_run": "Our DFT code, HSE06+SOC single point (48 atoms, 4 k-points): 3.7 min on 32 vCPUs (AMD EPYC)"}]}, "without_a_value": [{"methods": ["revTPSS in VASP"], "why": "It gave no result. It was stopped before it finished."}, {"methods": ["r²SCAN-L in VASP"], "why": "Our set-up doesn't run it."}, {"methods": ["OFR2 in VASP"], "why": "Our set-up doesn't run it."}], "notes_on_the_results": {"notes_on_several_methods": [{"methods": ["LDA", "revPBE+D3", "HSE06 in VASP 6.6.1", "HSE06+D3"], "note": "Its relaxation moved far from the starting structure, so its bonding may differ from the real crystal's."}, {"methods": ["PBE+D3", "revPBE+D3", "rVV10", "r²SCAN+D3", "r²SCAN+D4", "HSE06+D3"], "note": "Its formation energy is from bcc Cs (space group Im-3m), hcp Cd (space group P6_3/mmc), fcc In (space group Fm-3m, not its usual form) and trigonal Te (space group P3_121)."}]}}